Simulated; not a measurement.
{"formula": "FeSn2Te2F2", "space_group": "P-4m2", "property": "band gap and magnetic moments under pressure", "method": {"name": "r²SCAN, from cells of slightly less and more volume with the shape and atoms relaxed, at 0 K", "program": "dft", "known_error": "In our tests of r²SCAN on nine mostly stiff crystals without moments, the gap's dE/d ln V was on average 1.0 eV from the measured one and its dE/dP 7 meV per GPa, though a soft crystal's error per GPa can be many times that, and those tests say nothing of a magnet's slopes."}, "notes": ["Spin–orbit coupling is left out. With Te it can narrow the gap or close it, and change its slope.", "The remaining notes are on the crystal's structure and ground state.", "r²SCAN can choose the wrong magnetic order, or give one to a crystal that really has none."], "caution": "Some of these results are doubtful; see the notes after them.", "structure": {"cell": {"a": 4.154, "c": 9.241}, "sites": [["Fe", "1a", 0, 0, 0], ["Sn", "2g", 0, 0.5, 0.346], ["Te", "2g", 0, 0.5, 0.8274], ["F", "1c", 0.5, 0.5, 0.5], ["F", "1d", 0, 0, 0.5]], "relaxed_in": "r²SCAN", "starting_structure": "a calculated one from the Open Quantum Materials Database"}, "values": {"gap_slope_with_pressure_meV_per_GPa": null, "gap_slope_with_log_volume_eV": null, "least_direct_gap_slope_with_log_volume_eV": null, "log_moment_slope_with_log_volume": null, "hydrostatic_bulk_modulus_GPa": null}, "ground_state": {"method": "r²SCAN", "program": "dft", "energy_above_hull_meV_per_atom": 217, "band_gap_eV": 0.12, "magnetic_order": "antiferromagnetic"}, "notes_on_the_results": {"notes": ["Under pressure the cell has a strain that costs next to nothing, so no slope is given.", "A small strain leads to a lower energy, so the structure may be unstable, and these results are for it with its symmetry kept.", "The remaining notes are on the crystal's structure and ground state.", "Without a U, the gap in r²SCAN of a compound with moments on an open d shell can be several times too narrow."]}, "run_times": {"this_property": ["r²SCAN relaxation in a fixed cell, 3 runs (14 atoms, 147 k-points, spin-polarised): from 17 s (1 step) to 25 s (4 steps) on 16 vCPUs (AMD EPYC), summing to 62 s."]}}